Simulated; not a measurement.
{"formula": "FrAuSe2", "space_group": "P4/mbm", "property": "spin–orbit splittings at the band edges", "method": {"name": "r²SCAN with spin–orbit coupling", "program": "dft", "known_error": "In our tests on 11 semiconductors with no atom heavier than tellurium, r²SCAN's split-off energies were typically 5% under the measured ones (in Carrier and Wei, arXiv:cond-mat/0403409), while its gaps are usually too narrow, and its spin splittings have had only one test against measurement (Sakano et al., arXiv:1205.3005)."}, "notes": ["The bands, and so the gap, were made self-consistent with spin–orbit coupling, with no atom moved.", "The crystal has an inversion, which with time reversal keeps every level twofold, so no band's spins are split.", "Coordinates of k are in the reciprocal axes of the conventional cell.", "The remaining notes are on the crystal's structure and ground state.", "Nearly all the compounds of Fr from which the hull is built are copies of like elements' compounds, so a missing competing phase is likelier than usual."], "caution": "The crystal's structure or ground state is in some doubt; see the notes after the results.", "values": {"r²SCAN_gap_without_the_coupling_eV": 0.96, "r²SCAN_gap_with_the_coupling_eV": 0.94, "valence_top_at": "M", "conduction_bottom_at": "near k = (0.5, 0.5, 0.23)", "valence_spin_splitting_meV": 0, "valence_spin_splitting_coefficient_α_eV_Å": 0, "conduction_spin_splitting_meV": 0, "conduction_spin_splitting_coefficient_α_eV_Å": 0}, "structure": {"cell": {"a": 8.35, "c": 3.773}, "sites": [["Fr", "2a", 0, 0, 0], ["Au", "2d", 0, 0.5, 0], ["Se", "4h", 0.1381, 0.6381, 0.5]], "relaxed_in": "r²SCAN+rVV10", "starting_structure": "a guess, made by putting other elements into another crystal's structure, with its cell estimated from like compounds, by learned potentials and a fit to DFT's volumes"}, "ground_state": {"method": "r²SCAN+rVV10", "program": "dft", "energy_above_hull_meV_per_atom": 0, "magnetic_order": "none"}, "notes_on_the_results": {"notes": ["Without the coupling, neither edge is a threefold level that lies clear of the other bands, so no split-off energy is given.", "The remaining notes are on the crystal's structure and ground state.", "At its size, the gap in r²SCAN+rVV10 is typically 20 to 40% too narrow, by our tests, and can be under half the real one."]}, "run_times": {"this_property": ["r²SCAN single point, 2 runs (8 atoms): 15 s (32 k-points) and 28 s (160 k-points) on 4 vCPUs (Intel Xeon).", "r²SCAN single point with band energies, 3 runs (8 atoms, 32 k-points): from 21 s (bands at 12 k-points) to 31 s (bands at 34 k-points) on 4 vCPUs (Intel Xeon), summing to 76 s.", "r²SCAN+SOC single point with band energies (8 atoms, 32 k-points, with a search for the band edges over many further k-points): 5.1 min on 16 vCPUs (Intel Xeon).", "Together these used 90 vCPU-minutes."]}}